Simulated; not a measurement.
{"formula": "YbYV2O8", "space_group": "I-4m2", "property": "electric field gradients and quadrupole couplings", "method": {"name": "r²SCAN", "program": "dft", "known_error": "In our tests on 74 crystals, none a known magnet or with a U, 83 quadrupole couplings lay typically 10% from the measured ones, but small ones can be far off, and in four salts with nearly degenerate d orbitals Fe's Mössbauer splittings were mostly 1.6 to 3 times too large."}, "notes": ["The gradients are for atoms at rest. Vzz is the tensor's principal value of largest size. A coupling is the size of eQVzz/h, for the isotope's tabulated quadrupole moment Q (Stone, IAEA, INDC(NDS)-0833, 2021). A site's number counts its element's sites in the structure's order.", "Spin–orbit coupling is left out, which can move the gradients at and beside Yb. In our tests it moved some heavy elements' by next to nothing, and Bi's in Bi₂Se₃ by over half.", "The gradients are those of the magnetic state, whose order, uneven filling of the orbitals or slight distortion can give a site a gradient or an asymmetry that the structure's symmetry forbids. Where it makes a site's atoms differ, the largest is given. An NQR line leaves out the hyperfine field of that order, which would split it.", "The remaining notes are on the crystal's structure and ground state.", "r²SCAN binds trivalent Yb too weakly, by about 0.6 eV for each Yb atom beyond its usual error, and divalent YbCl₂ by 0.4, in our tests against measurement. It also puts Yb's filled 4f levels too high, which narrows the gap of a compound of divalent Yb or closes it.", "Beside the open 4f shell of trivalent Ce, Eu or Yb, the gap in r²SCAN usually opens at the 4f levels, and was 4 to 8 times too narrow in our tests on five oxides.", "With spin–orbit coupling a gap in r²SCAN is usually too narrow, so it needn't be nearer the real one than the gap without.", "r²SCAN can choose the wrong magnetic order, or give one to a crystal that really has none."], "caution": "Some of these results are doubtful; see the notes after them.", "structure": {"cell": {"a": 7.089, "c": 6.255}, "sites": [["Yb", "2a", 0, 0, 0], ["Y", "2c", 0, 0.5, 0.25], ["V", "2b", 0, 0, 0.5], ["V", "2d", 0, 0.5, 0.75], ["O", "8i", 0.184, 0, 0.6755], ["O", "8i", 0.314, 0, 0.0765]], "relaxed_in": "r²SCAN", "starting_structure": "a guess, made by putting other elements into another crystal's structure, and relaxing or resizing it with learned potentials"}, "values": {"sites": {"Yb": {"Vzz_1e21_V_per_m2": null}, "Y": {"Vzz_1e21_V_per_m2": 4.88, "asymmetry": 0.01}, "V1": {"Vzz_1e21_V_per_m2": -4.29, "asymmetry": 0.02, "Vzz_axis": "along c", "isotope": "51V", "quadrupole_coupling_size_MHz": 5.4, "highest_NQR_line_MHz": 1.16}, "V2": {"Vzz_1e21_V_per_m2": -3.56, "asymmetry": 0.03, "Vzz_axis": "along c", "isotope": "51V", "quadrupole_coupling_size_MHz": 4.48, "highest_NQR_line_MHz": 0.96}, "O1": {"Vzz_1e21_V_per_m2": 1.86, "asymmetry": 0.87, "isotope": "17O", "quadrupole_coupling_size_MHz": 1.15, "highest_NQR_line_MHz": 0.311}, "O2": {"Vzz_1e21_V_per_m2": 2.17, "asymmetry": 0.72, "isotope": "17O", "quadrupole_coupling_size_MHz": 1.34, "highest_NQR_line_MHz": 0.371}}}, "ground_state": {"method": "r²SCAN", "program": "dft", "energy_above_hull_meV_per_atom": 1, "magnetic_order": "antiferromagnetic", "kind_of_order_is_decided_in_this_method": false}, "notes_on_the_results": {"notes": ["In 10²¹ V/m², Vzz comes out as +9.67 (asymmetry 0.00) at Yb. That isn't given as a value, since the f shell may be partly filled, and this calculation can't be relied on for which of its orbitals are filled.", "By Löwdin's projections, V1's d orbitals hold 3.27 electrons, and dxy + dx²−y² − (dxz + dyz)/2 − dz² is −0.01, with z along the axis of Vzz; V2's d orbitals hold 3.27 electrons, and dxy + dx²−y² − (dxz + dyz)/2 − dz² is −0.01, with z along the axis of Vzz. These counts move charge from anions to cations, so they compare only between sites with like neighbours, and to about 0.03 electron. A positive imbalance makes Vzz more positive, but uneven p orbitals, which aren't counted, often outweigh it.", "Where the asymmetry is near 1, Vzz's sign and axis say little.", "The remaining notes are on the crystal's structure and ground state.", "The magnetic order is undecided, since the states that were compared may fill their orbitals differently."]}, "run_times": {"this_property": ["r²SCAN single point with electric field gradients (24 atoms, 120 k-points, spin-polarised): 98 s on 16 vCPUs (Intel Xeon).", "r²SCAN single point (24 atoms, 120 k-points, spin-polarised): 1.9 min on 16 vCPUs (Intel Xeon).", "Together these used 57 vCPU-minutes."]}}